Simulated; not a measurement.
{"formula": "CaY2Al6", "space_group": "P6/mmm", "property": "Bader charges", "method": {"name": "r²SCAN, with Bader's analysis of the density", "program": "our DFT code", "known_error": "In our tests on over 100 crystals, our DFT code's and VASP's mean charges of an element differed by 0.01 e in the median, and by about 0.3 e at most, in perchlorates, where our DFT code's match a calculation with all the electrons."}, "notes": ["A Bader charge is not an oxidation state: in a salt it's usually smaller, and in an alloy it also counts how the atoms share the space.", "Our own script averages the atoms' charges, and gives any maximum of the density on a bond between two like atoms of a non-metal or metalloid to those atoms.", "Electrons between the atoms, as in an electride, count as an atom's unless the density has a maximum there."], "values": {"mean_charges_e": {"Ca": 1.26, "Y": 1.44, "Al": -0.69}, "mean_basin_volumes_Å3": {"Ca": 13.9, "Y": 17.0, "Al": 24.2}}, "structure": {"cell": {"a": 7.886, "c": 3.584}, "sites": [["Ca", "1a", 0, 0, 0], ["Y", "2c", "1/3", "2/3", 0], ["Al", "6k", 0.3349, 0, 0.5]], "relaxed_in": "r²SCAN", "starting_structure": "a calculated one from the Alexandria database"}, "ground_state": {"method": "r²SCAN", "program": "our DFT code", "energy_above_hull_meV_per_atom": 64, "magnetic_order": "none"}, "run_times": {"this_property": ["Our DFT code, r²SCAN single point with Bader charges (9 atoms, 686 k-points): 16 s on 4 vCPUs (AMD EPYC)."]}}